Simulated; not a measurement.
{"formula": "TlHg3F7", "space_group": "C2/m", "property": "spin–orbit splittings at the band edges", "method": {"name": "r²SCAN with spin–orbit coupling", "program": "dft", "known_error": "In our tests on 11 semiconductors with no atom heavier than tellurium, r²SCAN's split-off energies were typically 5% under the measured ones (in Carrier and Wei, arXiv:cond-mat/0403409), while its gaps are usually too narrow, and its spin splittings have had only one test against measurement (Sakano et al., arXiv:1205.3005)."}, "notes": ["The bands, and so the gap, were made self-consistent with spin–orbit coupling, with no atom moved.", "The crystal has an inversion, which with time reversal keeps every level twofold, so no band's spins are split.", "Coordinates of k are in the reciprocal axes of the conventional cell.", "The remaining notes are on the crystal's structure and ground state.", "Without spin–orbit coupling, the gap in r²SCAN of a halide of Tl or Pb is typically about 10% too narrow."], "values": {"r²SCAN_gap_without_the_coupling_eV": 2.29, "r²SCAN_gap_with_the_coupling_eV": 2.27, "valence_top_at": "zone-boundary point k = (1, 0, −0.5)", "conduction_bottom_at": "near k = (0.17, 0, 0)", "valence_spin_splitting_meV": 0, "valence_spin_splitting_coefficient_α_eV_Å": 0, "conduction_spin_splitting_meV": 0, "conduction_spin_splitting_coefficient_α_eV_Å": 0}, "structure": {"cell": {"a": 7.613, "b": 8.373, "c": 6.202, "beta": 115}, "sites": [["Tl", "2a", 0, 0, 0], ["Hg", "2b", 0, 0.5, 0], ["Hg", "4h", 0, 0.2667, 0.5], ["F", "2c", 0, 0, 0.5], ["F", "4i", 0.3731, 0, 0.2712], ["F", "8j", 0.1608, 0.2859, 0.2449]], "relaxed_in": "r²SCAN", "starting_structure": "a calculated one from the Alexandria database"}, "ground_state": {"method": "r²SCAN", "program": "dft", "energy_above_hull_meV_per_atom": 36, "magnetic_order": "none"}, "notes_on_the_results": {"notes": ["Without the coupling, neither edge is a threefold level that lies clear of the other bands, so no split-off energy is given."]}, "run_times": {"this_property": ["r²SCAN+SOC single point with band energies (11 atoms, 48 k-points, with a search for the band edges over many further k-points): 12 s on 16 vCPUs (Intel Xeon)."]}}